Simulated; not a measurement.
{"formula": "Li14P2O3N6", "space_group": "P-3", "property": "Bader charges", "method": {"name": "r²SCAN, with Bader's analysis of the density", "program": "our DFT code", "known_error": "In our tests on over 100 crystals, our DFT code's and VASP's mean charges of an element differed by 0.01 e in the median, and by about 0.3 e at most, in perchlorates, where our DFT code's match a calculation with all the electrons."}, "notes": ["Sites are numbered by element in the order of the structure's list, and are given only where an element's atoms differ by 0.05 e or more.", "A Bader charge is not an oxidation state: in a salt it's usually smaller, and in an alloy it also counts how the atoms share the space.", "Our own script averages the atoms' charges, and gives any maximum of the density on a bond between two like atoms of a non-metal or metalloid to those atoms.", "The remaining notes are on the crystal's structure and ground state.", "The gap in r²SCAN is typically 20 to 30% too narrow, by our tests."], "structure": {"cell": {"a": 5.633, "c": 7.966}, "sites": [["Li", "2c", 0, 0, 0.2503], ["Li", "6g", 0.0452, 0.3526, 0.0893], ["Li", "6g", 0.0809, 0.7035, 0.4087], ["P", "2d", "1/3", "2/3", 0.7274], ["O", "1a", 0, 0, 0], ["O", "2d", "1/3", "2/3", 0.9472], ["N", "6g", 0.0698, 0.694, 0.6748]], "relaxed_in": "r²SCAN", "starting_structure": "a calculated one from the Materials Project"}, "values": {"mean_charges_e": {"Li": 0.87, "P": 3.49, "O": -1.7, "N": -2.34}, "charges_of_unlike_sites_e": {"O1": -1.74, "O2": -1.68}, "mean_basin_volumes_Å3": {"Li": 3.0, "P": 3.8, "O": 17.3, "N": 19.5}}, "ground_state": {"method": "r²SCAN", "program": "our DFT code", "energy_above_hull_meV_per_atom": 0, "magnetic_order": "none"}, "run_times": {"this_property": ["Our DFT code, r²SCAN single point with Bader charges (25 atoms, 192 k-points): 12 s on 16 vCPUs (AMD EPYC)."]}}